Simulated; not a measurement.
{"formula": "AgPtF5", "space_group": "C2/c", "property": "spin–orbit splittings at the band edges", "method": {"name": "r²SCAN with spin–orbit coupling", "program": "dft", "known_error": "In our tests on 11 semiconductors with no atom heavier than tellurium, r²SCAN's split-off energies were typically 5% under the measured ones (in Carrier and Wei, arXiv:cond-mat/0403409), while its gaps are usually too narrow, and its spin splittings have had only one test against measurement (Sakano et al., arXiv:1205.3005)."}, "notes": ["The bands, and so the gap, were made self-consistent with spin–orbit coupling, with no atom moved.", "The crystal has an inversion, which with time reversal keeps every level twofold, so no band's spins are split.", "Coordinates of k are in the reciprocal axes of the conventional cell.", "The remaining notes are on the crystal's structure and ground state.", "r²SCAN puts Cu's and Ag's filled d levels too high, so such a compound's gap is typically 1 to 2 eV too narrow, and can close."], "structure": {"cell": {"a": 8.713, "b": 9.872, "c": 6.387, "beta": 126.97}, "sites": [["Ag", "4e", 0, 0.1294, 0.25], ["Pt", "4c", 0.25, 0.25, 0], ["F", "4e", 0, 0.66, 0.25], ["F", "8f", 0.1381, 0.0827, 0.0117], ["F", "8f", 0.2436, 0.3028, 0.2881]], "relaxed_in": "r²SCAN", "starting_structure": "a guess, made by putting other elements into another crystal's structure, and relaxing or resizing it with learned potentials"}, "values": {"r²SCAN_gap_without_the_coupling_eV": 0.48, "r²SCAN_gap_with_the_coupling_eV": 0.53, "valence_top_at": "near k = (0.21, 0, 0.19)", "conduction_bottom_at": "Γ", "valence_spin_splitting_meV": 0, "valence_spin_splitting_coefficient_α_eV_Å": 0, "conduction_spin_splitting_meV": 0, "conduction_spin_splitting_coefficient_α_eV_Å": 0}, "ground_state": {"method": "r²SCAN", "program": "dft", "energy_above_hull_meV_per_atom": 0, "magnetic_order": "none"}, "notes_on_the_results": {"notes": ["Without the coupling, neither edge is a threefold level that lies clear of the other bands, so no split-off energy is given."]}, "run_times": {"this_property": ["r²SCAN+SOC single point with band energies (14 atoms, 75 k-points, with a search for the band edges over many further k-points): 19 s on 16 vCPUs (AMD EPYC)."]}}